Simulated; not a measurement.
{"series": "Interstitial O at the Frank partial of interstitial type in diamond-cubic elements", "what_changes": "the host", "about": "These values are gathered from the members' own records, and the series may have further members that aren't given here. A pair of members is compared in the methods that have both. The methods disagree on it if two put it in opposite orders, each by more than any stated margin, and it's otherwise too close to tell if one is within that margin. Signs are counted likewise. A percentage is null where the mean size is within the margin. Agreement between methods doesn't show that they're right.", "quantities": [{"quantity": "the binding energy at the best place found, with the Fermi level at mid-gap unless a note says otherwise, in eV (positive for attraction)", "methods_and_checks": ["Plane-wave PAW DFT, on periodic arrays of dislocations 1 to 4 nm apart. r²SCAN relaxed the structures, and the other methods are single points. This kind of calculation missed its small check against measurements. In Si, r²SCAN binds neutral O 44% and neutral B 90% more strongly than measured, and neutral Au 53% more weakly, though measurements average over sites. A weaker check of sites, mostly against images of nitride alloys, passed with 9 of 10: in eight cases in GaN, AlN and diamond (four from one experiment) r²SCAN puts the solute on the observed side of the core, as its size alone would, and in GaN it picks the dislocation that gathers more Al, but not the one that gathers more Mg. Binding energies in other hosts, and the charge levels, are unchecked."], "members": [{"member": "diamond", "r²SCAN": 6.57, "HSE06": 6.52, "dielectric-dependent r²SCAN hybrid": 6.64}, {"member": "Si", "r²SCAN": 1.39, "HSE06": 1.4, "dielectric-dependent r²SCAN hybrid": 1.42}], "agreement": {"margin": 0.03, "all methods": {"on_each_member's_sign": {"agree": 2, "disagree": 0}, "on_each_pair's_order": {"agree": 1, "disagree": 0}}, "HSE06 against r²SCAN": {"on_each_member's_sign": {"agree": 2, "disagree": 0}, "on_each_pair's_order": {"agree": 1, "disagree": 0}, "mean_difference": -0.02, "mean_absolute_difference_as_percent_of_the_mean_size": 0.8, "mean_absolute_difference_in_changes_between_members_as_percent_of_their_mean_size": 1.2}, "dielectric-dependent r²SCAN hybrid against r²SCAN": {"on_each_member's_sign": {"agree": 2, "disagree": 0}, "on_each_pair's_order": {"agree": 1, "disagree": 0}, "mean_difference": 0.05, "mean_absolute_difference_as_percent_of_the_mean_size": 1.3, "mean_absolute_difference_in_changes_between_members_as_percent_of_their_mean_size": 0.8}}}]}